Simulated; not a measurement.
{"formula": "NiPd3Te8", "space_group": "C2/m", "property": "optical response and colour of a metal", "method": {"name": "r²SCAN+rVV10", "program": "dft", "known_error": "In our tests on 21 metals, its reflectance near 633 nm missed the measured one by 4 percentage points in the median, but by 19 to 28 in copper, TiN and AuAl₂, and in an earlier test by 38 in VN."}, "notes": ["The spectrum is that of independent particles, without local fields or spin–orbit coupling. The free electrons' damping isn't calculated, but taken as 0.1 eV. The transitions between bands are smeared by 0.1 eV, and their lifetimes, which would smooth peaks and dips, are left out.", "A reflectance is a flat surface's at normal incidence, and the colour is that of its mirror reflection in daylight. They and ε are means over polarisations. The film is free-standing and has that mean ε, and the sunlight is AM1.5G. The sphere is far smaller than the wavelength, and a value for a range is a mean over photon energy.", "Local fields would change ε most for light polarised perpendicular to its layers.", "The lowest plasmon is taken as the first energy at which ε₁ rises through zero with an ε₂ under 2, or under 5 if that zero is sharp. The strongest peak of energy loss can lie far higher. Over 8 eV ε₁ often grazes zero, so the plasmon can be many eV wide, and another zero could have counted. Its energy hasn't been tested against measurement."], "structure": {"cell": {"a": 10.354, "b": 8.017, "c": 8.659, "beta": 126.72}, "sites": [["Ni", "2a", 0, 0, 0], ["Pd", "2b", 0, 0.5, 0], ["Pd", "4f", 0.25, 0.25, 0.5], ["Te", "4i", 0.0316, 0, 0.321], ["Te", "4i", 0.4675, 0, 0.6668], ["Te", "8j", 0.2096, 0.2412, 0.1603]], "relaxed_in": "r²SCAN+rVV10", "starting_structure": "a calculated one from the Alexandria database"}, "values": {"unscreened_plasma_energy_of_free_electrons_eV": 4.78, "least_unscreened_plasma_energy_over_polarisations_eV": 4.49, "polarisation_of_plasmon_and_onset": "in the direction in which the crystal conducts best", "lowest_plasmon_eV": 18.11, "interband_onset_eV": null, "reflectance_percent": {"450 nm": 70, "550 nm": 75, "633 nm": 76, "650 nm": 76}, "permittivity_at_633_nm": {"ε1": -21, "ε2": 21}, "interband_ε2": {"0.5 eV": 90, "0.75 eV": 63, "1 eV": 45, "1.25 eV": 40, "1.5 eV": 39, "2 eV": 20, "3 eV": 6.9, "5 eV": 3.8}, "plasmonic_quality_−ε1/ε2_at_633_nm": 0.98, "colour_CIELAB": {"L*": 89, "a*": -1, "b*": 4, "C*": 4}, "sunlight_absorbed_by_an_opaque_piece_percent": 27, "daylight_through_a_10_nm_film_percent": 22, "width_of_hyperbolic_range_eV": 0.0, "absorption_of_a_small_sphere_in_water_um2_per_um3": {"400 to 700 nm": 16, "700 to 1350 nm": 3.1}, "mean_interband_ε2_from_800_to_2500_nm": 52}, "ground_state": {"method": "r²SCAN+rVV10", "program": "dft", "energy_above_hull_meV_per_atom": 4, "magnetic_order": "none"}, "notes_on_the_results": {"notes": ["The free electrons' plasma energy is 4.78 eV (5.0 along b, 4.8 at 47° from c and 4.5 at 10° from a). The plasmon is given for light polarised in the direction in which the crystal conducts best. That polarisation's ε₁ first rises through zero at 4.69 eV, but with an ε₂ of 3.3 that is too damped to count as a plasmon. With such a loss a zero counts only if its width is under a fifth of its energy, and this one's width is 1.37 eV. The lowest zero that is sharp, or has little loss, is the plasmon at 18.11 eV.", "Up to 8 eV, the mean ε₂ of the transitions between bands has a local peak of 5.6 at 6.9 eV. For light polarised in the direction in which the crystal conducts best, the ε₂ of the transitions between bands is already over 1 at 0.3 eV, the lowest energy that is looked at, so no onset is given. A clear window, in which it stays under 1 just above the plasmon, is looked for only where the plasmon lies under 5 eV.", "At 633 nm, depending on the polarisation, the reflectance runs from 73 to 78%, a contrast of 5 points.", "Between 0.5 and 5 eV, a small sphere of it in water absorbs with its most prominent peak at 4.20 eV, where its cross-section for each volume is 97 μm² per μm³ and ε is −2.0 + 3.5i for the polarisation that absorbs most. The sphere's plasmon needs ε₁ near −3.5 and a small ε₂.", "From 4.70 eV to 7.04 eV, ε₁ is negative for one polarisation and positive for another, and that is the widest of several such stretches. But to count as hyperbolic it has to be larger in size than ε₂ in both, and no such range is 0.05 eV wide. Within that stretch it comes nearest at 5.47 eV, where ε is −0.90 + 3.5i at 3° from a and 1.0 + 4.0i along b."]}, "run_times": {"this_property": ["r²SCAN+rVV10 single point with independent-particle optics (12 atoms, 245 k-points, 203 bands, k·p interpolation between the k-points): 2.1 min on 16 vCPUs (AMD EPYC)."]}}